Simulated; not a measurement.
{"formula": "CeRhAs", "space_group": "Pnma", "property": "relaxed structure and ground state", "method": {"name": "SCAN", "program": "VASP 6.6.1", "in_general": "The crystal is relaxed with density functional theory in VASP, a plane-wave PAW code, using SCAN, a meta-GGA functional, with spin. DFT starts from a learned potential's guess (PET-MAD or PET-OMat) where that lies near the starting structure, and from the starting structure too where the guess goes far. A few collinear magnetic orders are tried wherever a moment survives, and the relaxation keeps the starting symmetry unless such an order lowers it. All this is at 0 K, for perfectly ordered crystals, without zero-point energy, spin–orbit coupling, a Hubbard U or long-range dispersion forces. VASP gives the energies, forces and stresses, and our own optimiser moves the atoms and the cell, with the stress corrected for the finite cutoff."}, "notes": ["Ce's 4f electrons are in the valence. Functionals often place such levels poorly, and we haven't tested SCAN on them."], "values": {"volume_Å3_per_atom": 19.78, "density_g_per_cm3": 8.9, "formation_energy_eV_per_atom": -1.258, "band_gap_eV": 0.06, "least_direct_gap_eV": 0.06, "magnetic_order": "none"}, "structure": {"cell": {"a": 7.595, "b": 4.368, "c": 7.156}, "sites": [["Ce", "4c", -0.0095, 0.25, 0.2282], ["Rh", "4c", 0.252, 0.25, 0.5622], ["As", "4c", 0.283, 0.25, 0.9068]], "relaxed_in": "SCAN", "starting_structure": "a measured one from the Crystallography Open Database", "before_relaxation": {"space_group": "Pnma", "cell": {"a": 7.535, "b": 4.308, "c": 7.365}, "sites": [["Ce", "4c", 0.0018, 0.25, 0.2278], ["Rh", "4c", 0.2212, 0.25, 0.5758], ["As", "4c", 0.2639, 0.25, 0.9125]]}}, "measured": ["Measured at an unlisted temperature: a = 7.535 Å, b = 4.308 Å and c = 7.365 Å (Journal of Alloys and Compounds 313, 5, 2000; COD 1521878). The relaxed volume is 0.7% smaller. In the measured cell, the relaxed fractional coordinates put every atom within 0.26 Å of its measured place. One As atom's nearest Ce in the measured crystal lies at 3.05 Å, and in the relaxed one those two lie 3.20 Å apart. One Rh atom's 2 nearest Ce in the measured crystal lie at a mean of 3.06 Å, and in the relaxed one the same atoms lie at a mean of 2.93 Å. Either the calculation or the measurement may be at fault, since published coordinates are often much less sure than the cell."], "notes_on_the_results": {"notes": ["Relaxed CeRhAs: space group Pnma, 12 atoms in the primitive cell, 19.78 Å³ per atom, 8.90 g/cm³", "Neighbours: Ce has 6 Rh (1 at 2.76 and 5 at 3.11 to 3.23 Å), 6 As at 3.05 to 3.20 Å and 2 Ce at 3.81 Å. Rh has 3 As (2 at 2.46 and 1 at 2.48 Å) and 6 Ce (1 at 2.76 and 5 at 3.11 to 3.23 Å). As has 3 Rh (2 at 2.46 and 1 at 2.48 Å) and 6 Ce at 3.05 to 3.20 Å.", "DFT ends in this structure both from the starting structure and from a learned potential's guess.", "Formation energy: −1.258 eV per atom, from fcc Ce (space group Fm-3m), fcc Rh (space group Fm-3m) and grey As (space group R-3m).", "Magnetism: no moments. No lower state came from starting with parallel spins. The first, coarse run had moments, which died in the relaxation.", "Band gap (SCAN): 0.06 eV, direct, at a point near k = (0.33, 0, 0). The valence bands are as high at Γ, to within 0.01 eV. Here k is in the reciprocal axes of the conventional cell."]}, "run_times": {"this_calculation": ["VASP, SCAN single point, 4 runs (12 atoms, light settings): from 9.9 min (90 k-points) to 23 min (24 k-points, spin-polarised) on 4 vCPUs (AMD EPYC), summing to 63 min.", "VASP, SCAN single point (12 atoms, 192 k-points): 12 min on 16 vCPUs (AMD EPYC).", "The learned potential PET-OMat, finite-difference Hessian to precondition DFT's relaxation, 5 runs (12 atoms): 8 to 14 s each on 4 vCPUs, summing to 53 s.", "VASP, SCAN relaxation, 5 runs (12 atoms, spin-polarised): from 39 min (90 k-points, 6 steps) to 95 min (45 k-points, 7 steps) on 16 vCPUs, summing to 5.1 h.", "VASP, SCAN single point with band energies (12 atoms, 180 k-points, bands at 133 k-points): 22 min on 16 vCPUs (AMD EPYC).", "Together these used 96 vCPU-hours."]}}